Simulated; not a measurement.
{"formula": "Sc4CuAu2Zn", "space_group": "R-3m", "property": "Bader charges", "method": {"name": "r²SCAN, with Bader's analysis of the density", "program": "our DFT code", "known_error": "In our tests on over 100 crystals, our DFT code's and VASP's mean charges of an element differed by 0.01 e in the median, and by about 0.3 e at most, in perchlorates, where our DFT code's match a calculation with all the electrons."}, "notes": ["A Bader charge is not an oxidation state: in a salt it's usually smaller, and in an alloy it also counts how the atoms share the space.", "Our own script averages the atoms' charges, and gives any maximum of the density on a bond between two like atoms of a non-metal or metalloid to those atoms.", "Electrons between the atoms, as in an electride, count as an atom's unless the density has a maximum there.", "The values leave out spin–orbit coupling."], "values": {"mean_charges_e": {"Sc": 1.58, "Cu": -1.18, "Au": -2.12, "Zn": -0.91}, "mean_basin_volumes_Å3": {"Sc": 11.4, "Cu": 21.5, "Au": 30.1, "Zn": 21.3}}, "structure": {"cell": {"a": 4.722, "c": 23.098}, "sites": [["Sc", "6c", 0, 0, 0.1227], ["Sc", "6c", 0, 0, 0.373], ["Cu", "3a", 0, 0, 0], ["Au", "6c", 0, 0, 0.2478], ["Zn", "3b", 0, 0, 0.5]], "relaxed_in": "r²SCAN", "starting_structure": "a calculated one from the Alexandria database"}, "ground_state": {"method": "r²SCAN", "program": "our DFT code", "energy_above_hull_meV_per_atom": 10, "magnetic_order": "none"}, "run_times": {"this_property": ["Our DFT code, r²SCAN single point with Bader charges (8 atoms, 784 k-points): 26 s on 4 vCPUs (AMD EPYC)."]}}